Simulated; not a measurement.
{"series": "The resistivity of foreign atoms on the Cu site of CuAl2", "what_changes": "the foreign element", "about": "These values are gathered from the members' own records, and the series may have further members that aren't given here. A pair of members is compared in the methods that have both. The methods disagree on it if two put it in opposite orders, each by more than any stated margin, and it's otherwise too close to tell if one is within that margin. Signs are counted likewise. A percentage is null where the mean size is within the margin. Agreement between methods doesn't show that they're right.", "quantities": [{"quantity": "the added resistivity in the dilute limit, in µΩ·cm per at.%, as a mean over directions", "methods_and_checks": ["The cold residual resistivity of a lone relaxed defect, by plane-wave PAW DFT, with no spin–orbit coupling. This method passed its lab check on elemental metals. The main method differed from the measured residual resistivities of 67 solutes and vacancies, in 12 elemental metals, by 30% on average, where our limit for passing is 35%. The 6 vacancies were off by a factor of 1.6 on average (5 too high), and the 12 solutes in cobalt by a factor of 1.6 on average (11 too low). The worst was a magnetic solute, too low by a factor of 4.9 in r²SCAN, but within a quarter in three other functionals. The main method differed from 6 less certain values, among them Ru's only two, by a factor of 2.3 on average. We found no measurement for Rh, Ir or a compound."], "members": [{"member": "H off the middle of the Cu site", "note": "In r²SCAN it's only metastable, since the same atoms are 0.06 eV lower as a pair: H in a hole 3.5 Å from a vacancy on the Cu site.", "r²SCAN": 4.04, "PBEsol": 3.65, "RPBE": 3.56, "LAK": 4.11}, {"member": "B", "r²SCAN": 3.1, "PBEsol": 2.81, "RPBE": 2.61, "LAK": 3.2}, {"member": "C bound to a vacancy on the Cu site", "r²SCAN": 12.3, "PBEsol": 11.2, "RPBE": 10.7, "LAK": 12.6}, {"member": "N bound to a vacancy on the Cu site", "r²SCAN": 13.0, "PBEsol": 12.1, "RPBE": 11.6, "LAK": 13.3}, {"member": "O bound to a vacancy on the Cu site", "r²SCAN": 11.6, "PBEsol": 10.9, "RPBE": 10.4, "LAK": 11.9}, {"member": "F beside a vacancy on the Cu site", "note": "In r²SCAN it's only metastable, since the same atoms are 0.17 eV lower as a pair: F in a hole 3.2 Å from a vacancy on the Cu site.", "r²SCAN": 8.01, "PBEsol": 7.31, "RPBE": 7.02, "LAK": 8.27}, {"member": "Mg", "note": "In r²SCAN it lies 0.8 eV above two separate defects, Mg on the Al site and Al on the Cu site, so it's probably only metastable against parting into those.", "r²SCAN": 2.12, "PBEsol": 1.9, "RPBE": 1.72, "LAK": 2.12}, {"member": "Si", "r²SCAN": 3.18, "PBEsol": 2.79, "RPBE": 2.6, "LAK": 3.3}, {"member": "P", "r²SCAN": 5.97, "PBEsol": 5.31, "RPBE": 5.03, "LAK": 6.21}, {"member": "S", "note": "In r²SCAN it's only metastable, since the same atoms are 0.62 eV lower as a pair: S at a vacancy of Al, near Al on the Cu site.", "r²SCAN": 11.5, "PBEsol": 10.2, "RPBE": 9.8, "LAK": 11.9}, {"member": "Cl off the middle of the Cu site", "note": "In r²SCAN it's only metastable, since the same atoms are 0.92 eV lower as a pair: Cl at a vacancy of Al, near Al on the Cu site.", "r²SCAN": 13.6, "PBEsol": 12.3, "RPBE": 11.7, "LAK": 13.9}, {"member": "Ar bound to a vacancy on the Cu site", "note": "A host atom has moved 0.73 Å from its site, so the name says only how the defect began, and the method is less reliable for it. In r²SCAN it's only metastable, since the same atoms are 1.60 eV lower as a pair: Ar on one of Al's sites, near Al on the Cu site.", "r²SCAN": 14.1, "PBEsol": 12.8, "RPBE": 12.1, "LAK": 14.5}, {"member": "Ti", "note": "In r²SCAN it lies 0.8 eV above two separate defects, Ti on the Al site and Al on the Cu site, so it's probably only metastable against parting into those.", "r²SCAN": 14.8, "PBEsol": 14.3, "RPBE": 13.4, "LAK": 14.5}, {"member": "V", "note": "It has a moment only in r²SCAN, and r²SCAN tends to overstate metals' moments.", "r²SCAN": 14.2, "PBEsol": 17.8, "RPBE": 17.1}, {"member": "Cr", "note": "It has a moment only in r²SCAN, PBEsol and RPBE, and r²SCAN tends to overstate metals' moments.", "r²SCAN": 8.38, "PBEsol": 12.5, "RPBE": 9.11}, {"member": "Mn", "note": "It has a moment only in r²SCAN, PBEsol and RPBE, and r²SCAN tends to overstate metals' moments.", "r²SCAN": 7.38, "PBEsol": 11.4, "RPBE": 8.77}, {"member": "Fe", "note": "It has a moment only in r²SCAN, and r²SCAN tends to overstate metals' moments.", "r²SCAN": 8.71, "PBEsol": 7.61, "RPBE": 7.44}, {"member": "Co", "r²SCAN": 3.24, "PBEsol": 2.97, "RPBE": 2.93, "LAK": 3.43}, {"member": "Ni", "r²SCAN": 0.67, "PBEsol": 0.602, "RPBE": 0.593, "LAK": 0.724}, {"member": "Zn", "r²SCAN": 0.33, "PBEsol": 0.29, "RPBE": 0.271, "LAK": 0.348}, {"member": "Ga", "r²SCAN": 1.15, "PBEsol": 1.01, "RPBE": 0.935, "LAK": 1.19}, {"member": "Ge", "r²SCAN": 2.8, "PBEsol": 2.47, "RPBE": 2.33, "LAK": 2.86}, {"member": "Zr bound to a vacancy on the Cu site", "note": "A host atom has moved 0.77 Å from its site, so the name says only how the defect began, and the method is less reliable for it. Even the large cell's outer half moves by 0.03 Å (rms), where under 0.01 is usual, so the defect's resistivity and energy may depend on the cell. In r²SCAN it lies 1.7 eV above two separate defects, Zr bound to a vacancy on the Al site and Al on the Cu site, so it's probably only metastable against parting into those.", "r²SCAN": 16.2, "PBEsol": 15.0, "RPBE": 14.2, "LAK": 16.3}, {"member": "Nb", "note": "In r²SCAN it lies 1.0 eV above two separate defects, Nb on the Al site and Al on the Cu site, so it's probably only metastable against parting into those.", "r²SCAN": 20.2, "PBEsol": 19.0, "RPBE": 18.4, "LAK": 20.4}, {"member": "Mo", "r²SCAN": 18.3, "PBEsol": 17.1, "RPBE": 16.6, "LAK": 18.8}, {"member": "Ru", "r²SCAN": 7.89, "PBEsol": 7.28, "RPBE": 6.97, "LAK": 8.05}, {"member": "Rh", "r²SCAN": 3.62, "PBEsol": 3.32, "RPBE": 3.11, "LAK": 3.7}, {"member": "Pd", "r²SCAN": 1.29, "PBEsol": 1.17, "RPBE": 1.07, "LAK": 1.31}, {"member": "Ag", "r²SCAN": 0.623, "PBEsol": 0.556, "RPBE": 0.532, "LAK": 0.653}, {"member": "In", "note": "In r²SCAN it lies 0.6 eV above two separate defects, In on the Al site and Al on the Cu site, so it's probably only metastable against parting into those.", "r²SCAN": 1.31, "PBEsol": 1.12, "RPBE": 1.09, "LAK": 1.38}, {"member": "Sn", "note": "In r²SCAN it lies 0.7 eV above two separate defects, Sn on the Al site and Al on the Cu site, so it's probably only metastable against parting into those.", "r²SCAN": 2.42, "PBEsol": 2.09, "RPBE": 2.0, "LAK": 2.48}, {"member": "Sb", "note": "In r²SCAN it lies 0.8 eV above two separate defects, Sb on the Al site and Al on the Cu site, so it's probably only metastable against parting into those.", "r²SCAN": 4.47, "PBEsol": 3.88, "RPBE": 3.72, "LAK": 4.55}, {"member": "Hf bound to a vacancy on the Cu site", "note": "A host atom has moved 0.73 Å from its site, so the name says only how the defect began, and the method is less reliable for it. Even the large cell's outer half moves by 0.03 Å (rms), where under 0.01 is usual, so the defect's resistivity and energy may depend on the cell. In r²SCAN it lies 1.6 eV above two separate defects, Hf on the Al site and Al on the Cu site, so it's probably only metastable against parting into those.", "r²SCAN": 15.2, "PBEsol": 14.0, "RPBE": 13.2, "LAK": 15.2}, {"member": "Ta", "note": "In r²SCAN it lies 0.9 eV above two separate defects, Ta on the Al site and Al on the Cu site, so it's probably only metastable against parting into those.", "r²SCAN": 19.2, "PBEsol": 18.2, "RPBE": 17.4, "LAK": 19.0}, {"member": "W", "r²SCAN": 18.9, "PBEsol": 17.7, "RPBE": 17.3, "LAK": 19.4}, {"member": "Re", "r²SCAN": 14.9, "PBEsol": 13.9, "RPBE": 13.5, "LAK": 15.4}, {"member": "Ir", "r²SCAN": 5.17, "PBEsol": 4.78, "RPBE": 4.55, "LAK": 5.37}, {"member": "Pt", "r²SCAN": 2.22, "PBEsol": 2.04, "RPBE": 1.89, "LAK": 2.31}], "agreement": {"margin": 0.1, "PBEsol against r²SCAN": {"on_each_member's_sign": {"agree": 38, "disagree": 0}, "on_each_pair's_order": {"agree": 673, "disagree": 18, "too_close_to_tell": 12}, "mean_difference": -0.282, "mean_absolute_difference_as_percent_of_the_mean_size": 10.8, "mean_absolute_difference_in_changes_between_members_as_percent_of_their_mean_size": 15.4}, "RPBE against r²SCAN": {"on_each_member's_sign": {"agree": 38, "disagree": 0}, "on_each_pair's_order": {"agree": 681, "disagree": 11, "too_close_to_tell": 11}, "mean_difference": -0.759, "mean_absolute_difference_as_percent_of_the_mean_size": 12.3, "mean_absolute_difference_in_changes_between_members_as_percent_of_their_mean_size": 14.6}, "LAK against r²SCAN": {"on_each_member's_sign": {"agree": 34, "disagree": 0}, "on_each_pair's_order": {"agree": 551, "disagree": 2, "too_close_to_tell": 8}, "mean_difference": 0.154, "mean_absolute_difference_as_percent_of_the_mean_size": 2.2, "mean_absolute_difference_in_changes_between_members_as_percent_of_their_mean_size": 2.7}}}]}